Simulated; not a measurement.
{"film": "amorphous Ga–Zn oxide (Ga:Zn = 1:2)", "defect": "two H in an oxygen vacancy", "method": "Plane-wave PAW DFT in VASP 6.6.1, with the potentials In_d, Ga_d_GW, Zn, O and H, at 450 eV, in a periodic amorphous cell of about 72 metal atoms, made self-consistent at the one k-point (¼, ¼, ¼). Each run begins with a rough one in PBEsol, which in a charged cell gives a BRMIX warning, as it starts from neutral atoms. Every run is a single point at a structure that r²SCAN relaxed in our DFT code, in a cell that a learned potential had quenched. A defect's structure is a minimum from a search about one site. It needn't be the lowest there, nor its charge the stable one. The cell has one defect for about 100 O, and a uniform background cancels any charge. Its O are matched to the perfect film's by the least movement, which also names any vacant site, and a distance from the defect is from the nearest of that site and its H. r²SCAN and LAK are meta-GGAs, and HSE06 is a screened hybrid. A quadrupole coupling, as NMR sees it, is C_Q = eQV_zz/h, where V_zz is the largest principal value in size of the electric field gradient at the nucleus, with the atoms at rest and no spin. η is that tensor's asymmetry, from 0 to 1, and near 1 the sign of C_Q means little. Q is 2.85783 for ²H, −25.58 for ¹⁷O, 772 for ¹¹⁵In, 107 for ⁷¹Ga and 122 for ⁶⁷Zn, in mb (Pyykkö, Mol. Phys. 116, 1328, 2018), the last good to 8%. The cores are frozen, so their polarisation is left out. The atoms described are any H, any hydroxyl's O, the nearest metal to any H on metal and, where electrons are trapped, the nearby metal or pair of metals whose spheres gain most s electrons in r²SCAN. Beside an H, those must also match the metals that hold the electrons in our DFT code. If that leaves no O or no metal, the most changed one is added, which is that within 4 Å whose 1s level the defect moves most, up or down. In, Ga and Zn count as bonded to O within 2.65, 2.35 and 2.5 Å, and to H within 2.45, 2.2 and 2.25, and H to O within 1.3.", "film's_making": "The film is modelled by 7 cubic, periodic and stoichiometric cells of 156 atoms, with no surface and no hydrogen of their own. A learned potential cooled each from a melt, at 30 K/ps from 1,900 to 700 K, at no pressure. Most compositions were cooled more slowly, but those like this one then tend to crystallise. 1 more of this film's cells was dropped for beginning to crystallise. r²SCAN relaxed the cells to zero pressure, though a cube keeps a shear stress of about 1 GPa, and aged them: it put a vacancy (neutral, and +2) or a proton at each O, or a hydride beside each metal atom, relaxed, undid that and relaxed again, and kept any form that was over 0.04 eV lower with no O–O or metal–metal bond. A wider search can still find lower ones. A sputtered or ALD film isn't made so, and its structure may differ.", "known_errors": "Against PySCF's r²SCAN with all electrons in 11 small molecules, the gradients at In, Ga and Zn were on average 10 to 12% too small with the usual potentials, and 2 to 4% with semicore ones, which free the next s and p shells. With either they were about 4% too small at O, and 3% too large at H. In four cells of amorphous InGaZnO₄, semicore potentials raised In's by 10%, Ga's by 9% and Zn's by 4%. No value here is corrected for that. In five defects' cells with the usual potentials, a cutoff of 600 eV or four k-points moved an element's in r²SCAN by under 1% on average. No larger cell was tried, and no second code has repeated a film.", "lab_check": "Against seven measured couplings of Zn, Ga and O in crystalline oxides and hydroxides, r²SCAN's median miss was 20%, which misses our bar of 15%, LAK's 20% and HSE06's 18%. r²SCAN's were 20 to 26% too small at three Ga, 43% at the one Zn, and up to 17% too large at three O. With semicore potentials, which we tried afterwards, its median miss was 18%. We found none at In or H, or in a film.", "series": "Quadrupole couplings: pairs of H in oxygen vacancies in amorphous Ga–Zn oxide (Ga:Zn = 1:2)", "cell": {"name": "cell 6, site 126", "atoms_with_no_defect": "Ga24 Zn48 O84", "side_Å": 12.54, "film's_density_g/cm³": 5.14}, "charge": "+2", "hydrogen_is": "one H on metal and a hydroxyl", "metals_about_the_vacant_site_in_the_perfect_film": "GaZn3", "atoms_within_4_Å_of_the_defect_or_described_below,_by_their_numbers_in_this_cell,_xyz_in_Å": "the vacant site: 0.00 -0.17 0.20; H 155: 0.00 0.00 0.00; H 156: -1.42 -1.12 -0.52; O 120: -2.22 -1.07 -1.07; Ga 13: 1.42 0.38 -0.58; Zn 63: -0.61 0.85 2.13; Zn 62: -2.42 1.16 -0.91; Zn 30: -1.81 -1.78 -2.92; O 101: 2.41 -1.03 0.24; Ga 2: -3.87 -1.81 -0.18; O 153: -0.77 1.91 -1.65; O 136: -2.20 1.22 1.03; O 116: 0.98 0.00 2.77; Zn 59: 1.26 -2.67 0.23; O 103: 2.15 2.01 -0.11; O 112: 1.73 0.08 -2.39; O 111: 1.02 -2.84 -1.61; O 109: -3.77 -1.52 1.58; Zn 39: 0.04 1.01 -3.12; Zn 27: 2.80 -0.38 2.09; O 89: -1.53 -3.66 -2.92; O 148: -3.91 -3.63 -0.56; O 137: -4.91 -0.72 -1.18; O 80: -0.79 -0.48 -4.03; O 105: -0.31 2.87 2.29; Zn 38: 1.39 3.17 1.29; Zn 25: -3.46 0.27 2.26; O 132: 0.84 -3.40 1.86; Zn 31: -2.46 -4.65 -1.47; O 149: -2.99 1.09 -3.30; Zn 57: 0.96 -1.87 3.59; Ga 6: 0.14 -4.28 -2.25; O 118: -1.94 0.30 3.60; Zn 68: -0.92 -3.95 2.18; Zn 40: -4.44 -0.07 -2.89; Zn 71: 2.22 -1.81 -2.77", "nuclei": [{"nucleus": "²H of atom 155", "is": "an H on metal", "neighbours_(and_how_many_O_each_metal_has)": "Ga at 1.58 Å (3 O); nearest O at 2.63 and 2.64 Å; H at 1.88 Å", "C_Q_MHz": {"r²SCAN": 0.073, "LAK": 0.076, "HSE06": 0.074}, "η": {"r²SCAN": 0.1, "LAK": 0.1, "HSE06": 0.12}}, {"nucleus": "²H of atom 156", "is": "a hydroxyl's H", "neighbours_(and_how_many_O_each_metal_has)": "nearest O at 0.970 and 2.91 Å; its O has Ga at 2.02 Å (4 O), Zn at 2.03 Å (4 O), Zn at 2.24 Å (5 O); H at 1.88 Å", "C_Q_MHz": {"r²SCAN": 0.288, "LAK": 0.288, "HSE06": 0.29}, "η": {"r²SCAN": 0.02, "LAK": 0.02, "HSE06": 0.02}}, {"nucleus": "¹⁷O of atom 120", "is": "a hydroxyl's O", "neighbours_(and_how_many_O_each_metal_has)": "Ga at 2.02 Å (4 O), Zn at 2.03 Å (4 O), Zn at 2.24 Å (5 O); H at 0.970 Å", "from_the_defect_Å": 0.97, "in_the_perfect_film": "Ga at 1.85 Å (4 O), Zn at 1.90 Å (4 O), Zn at 1.92 Å (4 O)", "moved_from_there_Å": 0.23, "in_the_perfect_film_in_r²SCAN": {"C_Q_MHz": 4.6, "η": 0.41}, "C_Q_MHz": {"r²SCAN": -5.87, "LAK": -6.08, "HSE06": -5.95}, "η": {"r²SCAN": 0.35, "LAK": 0.32, "HSE06": 0.36}}, {"nucleus": "⁷¹Ga of atom 13", "is": "the nearest metal to an H on metal", "neighbours": "O at 1.85, 1.87 and 1.91 Å; H at 1.58 Å; nearest metal Zn at 2.96 Å", "from_the_defect_Å": 1.58, "in_the_perfect_film": "O at 1.84, 1.85, 1.87 and 1.90 Å; nearest metal Zn at 2.79 Å", "moved_from_there_Å": 0.18, "in_the_perfect_film_in_r²SCAN": {"C_Q_MHz": 17.8, "η": 0.66}, "C_Q_MHz": {"r²SCAN": -18.7, "LAK": -18.7, "HSE06": -19.0}, "η": {"r²SCAN": 0.75, "LAK": 0.76, "HSE06": 0.78}}], "other_atoms_within_4_Å": {"columns": "the atom (and its neighbours), its distance from the defect in Å, C_Q in MHz in the perfect film in r²SCAN, the same here in r²SCAN, LAK and HSE06, and η here in r²SCAN", "rows": ["Zn 63 (4 O, was 5 O) 2.26 -22.0 -27.9 -28.4 -29.3 0.58", "Zn 62 (5 O, was 4 O) 2.52 17.4 18.3 18.8 18.7 0.60", "Zn 30 (4 O) 2.52 23.5 -19.1 -19.4 -19.8 0.69", "O 101 (GaZn3) 2.56 -2.77 -2.57 -2.46 -2.71 0.40", "Ga 2 (4 O) 2.57 -11.2 31.4 31.8 32.8 0.49", "O 153 (GaZn2) 2.64 3.79 4.33 4.04 4.50 0.60", "O 136 (Zn4) 2.71 -1.55 1.17 1.15 1.17 0.93", "O 116 (Zn4) 2.75 -0.87 -1.81 -1.65 -1.87 0.38", "Zn 59 (3 O, was 4 O) 2.80 27.2 49.0 49.7 50.0 0.69", "O 103 (GaZn2) 2.94 4.32 4.58 4.35 4.74 0.20", "O 112 (GaZn3) 2.95 -3.68 -3.85 -3.70 -3.99 0.59", "O 111 (GaZn2) 3.17 4.84 4.35 3.98 4.56 0.29", "O 109 (GaZn2) 3.19 4.69 4.61 4.25 4.80 0.83", "Zn 39 (4 O) 3.28 22.1 20.5 21.0 20.9 0.61", "Zn 27 (4 O) 3.38 -13.6 -14.1 -14.4 -14.7 0.13", "O 89 (GaZn3) 3.50 1.61 -1.70 -1.63 -1.78 0.69", "O 148 (GaZn3) 3.54 -2.33 -2.90 -2.70 -3.06 0.41", "O 137 (GaZn2) 3.57 3.38 -3.52 -3.32 -3.69 0.87", "O 80 (Ga2Zn2) 3.61 1.64 1.51 1.46 1.52 0.20", "O 105 (Zn4) 3.69 2.87 2.70 2.62 2.74 0.62", "Zn 38 (4 O) 3.70 -10.8 -11.5 -11.7 -11.9 0.54", "Zn 25 (5 O) 3.72 15.4 -13.2 -13.5 -13.5 0.68", "O 132 (Zn4) 3.73 3.86 3.85 3.66 3.95 0.12", "Zn 31 (4 O) 3.80 -17.2 -17.4 -17.7 -18.2 0.69", "O 149 (GaZn3, was GaZn2) 3.88 3.65 -2.57 -2.37 -2.70 0.94", "Zn 57 (5 O) 3.91 -22.5 -23.1 -23.6 -23.8 0.36", "Ga 6 (4 O) 3.93 -16.0 15.2 15.3 15.8 0.43", "O 118 (GaZn3) 3.94 2.81 2.69 2.55 2.79 0.79", "Zn 68 (4 O) 3.95 -40.0 -39.2 -39.4 -41.5 0.98", "Zn 40 (4 O) 3.98 -35.5 -26.9 -27.2 -28.1 0.39", "Zn 71 (4 O) 3.99 7.3 -6.8 -7.0 -7.1 0.80"]}, "run_times": ["r²SCAN ground state, with core levels and field gradients, in VASP, 2 runs (156 to 157 atoms): 477 to 522 s each on 16 vCPUs (AMD EPYC).", "LAK ground state, with core levels and field gradients, in VASP (157 atoms): 529 s on 16 vCPUs (AMD EPYC).", "HSE06 ground state, with core levels and field gradients, in VASP (157 atoms): 3,655 s on 16 vCPUs (AMD EPYC)."]}